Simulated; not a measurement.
{"subject": "A step of wet etching: the Ge–Ge bond of Ge(GeH₃)₃–GeH₃, attacked in water by H₃O⁺ (hydrolysis), with 3 further water molecules", "context": "The cluster is a free molecule that stands for one site of germanium, with no lattice to hold it. The etchant is met in acid baths. Clusters and etchants are crossed systematically, so this needn't be a workable etch, and one step's rate isn't a film's etch rate.", "cluster_smiles": "[GeH3][Ge:1]([GeH3])([GeH3])[GeH3:2]", "etchant_smiles": "[OH3+:3]", "numbered_atoms": "1 is the centre, 2 leaves it, and 3 or an atom like it attacks. Protons on N, O, S and halogens are free to move, so the names are of the starting forms.", "total_charge": 1, "method": {"search": "A learned potential (OrbMol-v2), with a correction for the solvent that we fitted to DFT, searched at random for the complexes, intermediates and saddles, with protons passing directly or by way of the other molecules. It kept only paths on which the named etchant breaks the named bond, though a water may bind the centre too, and which leave the cluster's other bonds whole. So an attack by another of the molecules, on another bond or on a capping group may be faster. Most of that search ran on a quicker network that we taught to copy the potential, which then refined the lowest. All structures are closed shells, so no path by way of radicals, or of the solid's own electrons and holes, was searched.", "structures_and_vibrations": "B3LYP-D4 in PySCF, in a C-PCM continuum of water with SMD's radii (but at least 2 Å for metals), then converged the lowest candidates, followed each saddle downhill to both its ends by relaxations in short steps, and gave the vibrations, by differences of its forces. Its basis is def2-SVP on H to F, and def2-TZVP on heavier atoms without the main groups' f functions, with diffuse functions on N, chalcogens and halogens. Every structure, vibration and energy here is from DFT or beyond. ", "energies": "Final energies are single points by PySCF, in the def2-TZVPD basis with density fitting, in SMD's continuum of water at 25 °C, with SMD18's radii for Br and I and at least 2 Å for each metal. Elements past Kr have def2's scalar-relativistic core potentials, and there is no other relativity, no spin–orbit coupling and no counterpoise correction. The second continuum is C-PCM, with 1.2 times the van der Waals radii (1.32 Å for H, and at least 2.4 Å for metals) and no surface tensions. The values in a vacuum are on the same structures. There most ions with two or more negative charges don't bind their last electrons, which only the basis holds in. ωB97M-V was repeated in def2-QZVPPD, as a check of the basis. Psi4 repeated ωB97M-V as a second code, with PCMSolver's IEF-PCM on the same spheres, in the median of five tilings. It began from PySCF's orbitals in a small basis, and took from PySCF SMD's surface tensions and any core potentials' integrals.", "charges_and_bond_orders": "Charges, Wiberg's bond orders (both in intrinsic atomic orbitals) and frontier levels are ωB97M-V's in SMD. Atoms are numbered by their lines in that point's own structure, and angles are in degrees.", "free_energies": "A free energy adds to each method's energy the zero-point and thermal terms of a rigid rotor and harmonic oscillator, with Grimme's free-rotor entropy for soft modes, at 1 mol/L. Each state is the lowest arrangement that was found for it, with no symmetry number or entropy of conformers, so values are for one bond. Changes of conformer and of hydrogen bonds, the moves of protons away from an intermediate's centre or within the reactants' and products' complexes, and a metal's uptake of water are all taken to be fast.", "barriers_and_rates": "The barrier is the largest rise in free energy along the path, from the separate reactants, their complex, or any intermediate that is reached before that rise's top. B3LYP-D4, with estimated thermal terms, judges which minima off the path are so reached. But where such a minimum seemed deep enough to raise the barrier, and its way in lay within about 30 kJ/mol of that top, ωB97M-V at 25 °C settles it for all methods. Every method's barrier is along the path that is lowest by ωB97M-V, which needn't be its own lowest. Rates are Eyring's, with no tunnelling or recrossing. The continuum is that of pure water at 25 °C at every temperature, which is a rough stand-in for a hot or concentrated bath, and its own entropy is counted in the energy. Bringing molecules together costs a gas's entropy here, so a barrier from the separate reactants probably grows too fast with temperature, by roughly 15 kJ/mol in 100 K, and these rates give no reliable activation energy."}, "known_errors": "These calculations missed their check against measurements, in every method. On 31 measured rates of molecules in water, ωB97M-V's barriers are 13 kJ/mol (17%) off on average, which is over a hundredfold in rate. It orders 49 of 53 clearly different pairs of molecules' rates rightly, but its differences are about as far off as the measured ones are large. Against 19 etch rates of Si, Ge and their compounds, each taken as one site's barrier, it's 27 kJ/mol (30%) off, and orders only 16 of 21 clear pairs rightly, so it doesn't predict selectivities. Its 22 activation energies are 30 kJ/mol (51%) too low on average. No molecule tested an oxidation, fluoride's attack on Si, or any bond of Si or Ge but Si–O, and nothing tested HfO₂, ZrO₂, a low-k film or any III–V compound but AlN. For bonds of Ge, ωB97M-V rightly makes SiGe slower than Si in TMAH, but with a barrier 40 kJ/mol (46%) too high. That of Ge in H₂O₂ is 57 (83%) too high, which wrongly makes it slower than Si there, though it really etches far faster. Water's own path also runs in such a bath, so a barrier above water's doesn't mean that this etchant slows the step. In our own tests, three new searches in place of the one, with an earlier and less thorough way of following them up, moved 102 barriers by 4 kJ/mol (6%) on average, 13 of them by over 10, and by at most 26. Converging and vibrating the structures again in a triple-zeta basis on every atom moved 21 smaller cases' barriers by 1.2 kJ/mol (1.4%) on average, and by at most 4. The forces leave out the grid's response. Adding it, on a finer grid, moved 34 structures' free energies by 0.3 kJ/mol on average (0.4% of a typical barrier), and by at most 3.", "separate_reactants": {"about": "The zero of every level is the cluster alone at 1 mol/L, and the etchant together with its waters at 1 mol/L, each in the continuum.", "cluster": {"centre": "Ge2", "centre's_charge": -0.1, "centre's_neighbours": [{"atoms": "Ge2–Ge5", "group": "GeH₃, which leaves", "length_ang": 2.438, "bond_order": 0.98, "charge": 0.29}, {"atoms": "Ge2–Ge1", "group": "GeH₃", "length_ang": 2.438, "bond_order": 0.98, "charge": 0.29, "angle_from_the_leaving_atom": 110}, {"atoms": "Ge2–Ge3", "group": "GeH₃", "length_ang": 2.438, "bond_order": 0.98, "charge": 0.29, "angle_from_the_leaving_atom": 110}, {"atoms": "Ge2–Ge4", "group": "GeH₃", "length_ang": 2.438, "bond_order": 0.98, "charge": 0.29, "angle_from_the_leaving_atom": 109}], "highest_filled_eV": -9.221, "lowest_empty_eV": 1.117}, "etchant_with_its_waters": {"molecules": "H₃O⁺ + 3 H₂O", "highest_filled_eV": -12.24, "imaginary_modes_counted_as_real_per_cm": ["30i"]}}, "mechanism": "direct: no adduct of the new group was found to lie on the path", "lowest_path_found": [{"point": "the reactants' complex", "molecules": "Ge₅H₁₂ + H₃O⁺ + 3 H₂O", "free_energy_at_25_C_kJ_per_mol": {"ωB97M-V": 32.1, "PBE0-D3(BJ)": 27.4, "r²SCAN-D4": 32.8, "LC-ωPBE-D3(BJ)": 30.1, "ωB97M-V in C-PCM": 60.0}, "energy_without_thermal_terms_by_ωB97M-V_kJ_per_mol": -31.2, "centre": "Ge2", "centre's_charge": -0.1, "centre's_neighbours": [{"atoms": "Ge2–Ge5", "group": "GeH₃, which leaves", "length_ang": 2.441, "bond_order": 0.98, "charge": 0.29}, {"atoms": "Ge2–Ge1", "group": "GeH₃", "length_ang": 2.439, "bond_order": 0.98, "charge": 0.29, "angle_from_the_leaving_atom": 113}, {"atoms": "Ge2–Ge3", "group": "GeH₃", "length_ang": 2.44, "bond_order": 0.98, "charge": 0.29, "angle_from_the_leaving_atom": 109}, {"atoms": "Ge2–Ge4", "group": "GeH₃", "length_ang": 2.442, "bond_order": 0.98, "charge": 0.29, "angle_from_the_leaving_atom": 108}]}, {"point": "saddle 1", "what": "Between the two ends of its descents, Ge2–O9 forms, Ge2–Ge5 breaks, H26 moves from O7 to O8 and H27 moves from O8 to Ge5.", "unstable_mode_per_cm": "1223i", "that_mode_mostly_changes": ["O8–H27", "Ge5–H27"], "free_energy_at_25_C_kJ_per_mol": {"ωB97M-V": 193.5, "PBE0-D3(BJ)": 188.9, "r²SCAN-D4": 183.9, "LC-ωPBE-D3(BJ)": 195.8, "ωB97M-V in C-PCM": 225.8}, "energy_without_thermal_terms_by_ωB97M-V_kJ_per_mol": 142.0, "centre": "Ge2", "centre's_charge": 0.0, "centre's_neighbours": [{"atoms": "Ge2–Ge5", "group": "GeH₄, which leaves", "length_ang": 2.707, "bond_order": 0.51, "charge": 0.42}, {"atoms": "Ge2–Ge1", "group": "GeH₃", "length_ang": 2.461, "bond_order": 0.94, "charge": 0.32, "angle_from_the_leaving_atom": 88}, {"atoms": "Ge2–Ge3", "group": "GeH₃", "length_ang": 2.448, "bond_order": 0.96, "charge": 0.33, "angle_from_the_leaving_atom": 109}, {"atoms": "Ge2–Ge4", "group": "GeH₃", "length_ang": 2.449, "bond_order": 0.96, "charge": 0.33, "angle_from_the_leaving_atom": 107}], "other_changing_bonds": [{"atoms": "Ge5–H27", "length_ang": 1.871, "bond_order": 0.36}, {"atoms": "O8–H27", "length_ang": 1.478, "bond_order": 0.21}]}, {"point": "the products' complex", "molecules": "Ge₄H₁₁O⁺ + GeH₄ + 3 H₂O", "free_energy_at_25_C_kJ_per_mol": {"ωB97M-V": 54.3, "PBE0-D3(BJ)": 66.8, "r²SCAN-D4": 62.1, "LC-ωPBE-D3(BJ)": 59.5, "ωB97M-V in C-PCM": 78.9}, "energy_without_thermal_terms_by_ωB97M-V_kJ_per_mol": -4.3, "centre": "Ge2", "centre's_charge": 0.4, "centre's_neighbours": [{"atoms": "Ge2–Ge5", "group": "GeH₄, which leaves", "length_ang": 4.581, "bond_order": 0, "charge": 0.38}, {"atoms": "Ge2–Ge1", "group": "GeH₃", "length_ang": 2.444, "bond_order": 0.97, "charge": 0.3}, {"atoms": "Ge2–Ge3", "group": "GeH₃", "length_ang": 2.45, "bond_order": 0.97, "charge": 0.3}, {"atoms": "Ge2–Ge4", "group": "GeH₃", "length_ang": 2.447, "bond_order": 0.97, "charge": 0.3}, {"atoms": "Ge2–O8", "group": "OH₂", "length_ang": 1.936, "bond_order": 0.58, "charge": -0.68, "hydrogen_bonds_accepted": 0}], "imaginary_modes_counted_as_real_per_cm": ["10i"]}], "barrier": {"at_25_C_kJ_per_mol": {"ωB97M-V": 193.5, "PBE0-D3(BJ)": 188.9, "r²SCAN-D4": 183.9, "LC-ωPBE-D3(BJ)": 195.8, "ωB97M-V in C-PCM": 225.8}, "range_over_the_methods_kJ_per_mol": 41.9, "that_range_as_percent_of_ωB97M-V's_barrier": 22, "by_ωB97M-V_it_runs": "from the separate reactants to saddle 1", "its_parts_by_ωB97M-V_kJ_per_mol": {"energy_in_a_vacuum": 125.6, "the_continuum": 16.4, "zero_point_energy": -5.1, "thermal_enthalpy": 0.1, "minus_T_times_entropy": 56.5}, "the_same_rise_by_the_structures'_B3LYP-D4_kJ_per_mol": 194.7, "the_same_rise_in_repeats_kJ_per_mol": {"ωB97M-V/def2-QZVPPD": 198.0, "ωB97M-V by Psi4": 193.8}}, "rates": [{"celsius": 25, "barrier_by_ωB97M-V_kJ_per_mol": 193.5, "log10_of_the_rate_per_second_with_1_mol_per_L_of_etchant": {"ωB97M-V": -21.1, "PBE0-D3(BJ)": -20.3, "r²SCAN-D4": -19.4, "LC-ωPBE-D3(BJ)": -21.5, "ωB97M-V in C-PCM": -26.8}, "log10_of_the_dilute_rate_constant_from_the_separate_reactants_by_ωB97M-V_L_per_mol_s": -21.1}, {"celsius": 80, "barrier_by_ωB97M-V_kJ_per_mol": 203.5, "log10_of_the_rate_per_second_with_1_mol_per_L_of_etchant": {"ωB97M-V": -17.2, "PBE0-D3(BJ)": -16.6, "r²SCAN-D4": -15.8, "LC-ωPBE-D3(BJ)": -17.6, "ωB97M-V in C-PCM": -22.0}}, {"celsius": 160, "barrier_by_ωB97M-V_kJ_per_mol": 217.6, "log10_of_the_rate_per_second_with_1_mol_per_L_of_etchant": {"ωB97M-V": -13.3, "PBE0-D3(BJ)": -12.7, "r²SCAN-D4": -12.1, "LC-ωPBE-D3(BJ)": -13.6, "ωB97M-V in C-PCM": -17.2}}], "another_path": {"mechanism": "dissociative: the bond breaks before the new group binds", "points": ["the reactants' complex", {"point": "saddle 2", "what": "Between the two ends of its descents, Ge2–Ge5 breaks and H30 moves from O9 to Ge5.", "unstable_mode_per_cm": "1139i", "that_mode_mostly_changes": ["O9–H30", "Ge5–H30"], "free_energy_at_25_C_kJ_per_mol": {"ωB97M-V": 193.6, "PBE0-D3(BJ)": 187.9, "r²SCAN-D4": 183.2, "LC-ωPBE-D3(BJ)": 198.0, "ωB97M-V in C-PCM": 217.6}, "energy_without_thermal_terms_by_ωB97M-V_kJ_per_mol": 138.6, "centre": "Ge2", "centre's_charge": 0.02, "centre's_neighbours": [{"atoms": "Ge2–Ge5", "group": "GeH₄, which leaves", "length_ang": 2.714, "bond_order": 0.49, "charge": 0.45}, {"atoms": "Ge2–Ge1", "group": "GeH₃", "length_ang": 2.449, "bond_order": 0.96, "charge": 0.33, "angle_from_the_leaving_atom": 112}, {"atoms": "Ge2–Ge3", "group": "GeH₃", "length_ang": 2.444, "bond_order": 0.97, "charge": 0.33, "angle_from_the_leaving_atom": 111}, {"atoms": "Ge2–Ge4", "group": "GeH₃", "length_ang": 2.458, "bond_order": 0.94, "charge": 0.33, "angle_from_the_leaving_atom": 88}], "other_changing_bonds": [{"atoms": "Ge5–H30", "length_ang": 1.853, "bond_order": 0.37}, {"atoms": "O9–H30", "length_ang": 1.512, "bond_order": 0.19}]}, {"point": "intermediate 1", "what": "an intermediate with the bond broken and nothing in its place", "molecules": "Ge₄H₉⁺ + GeH₄ + 4 H₂O", "free_energy_at_25_C_kJ_per_mol": {"ωB97M-V": 135.1, "PBE0-D3(BJ)": 142.9, "r²SCAN-D4": 141.8, "LC-ωPBE-D3(BJ)": 145.5, "ωB97M-V in C-PCM": 184.1}, "energy_without_thermal_terms_by_ωB97M-V_kJ_per_mol": 83.4, "centre": "Ge2", "centre's_charge": 0.21, "centre's_neighbours": [{"atoms": "Ge2–Ge5", "group": "GeH₄, which leaves", "length_ang": 3.199, "bond_order": 0.18, "charge": 0.63}, {"atoms": "Ge2–Ge1", "group": "GeH₃", "length_ang": 2.448, "bond_order": 0.97, "charge": 0.34, "angle_from_the_leaving_atom": 93}, {"atoms": "Ge2–Ge3", "group": "GeH₃", "length_ang": 2.45, "bond_order": 0.96, "charge": 0.34, "angle_from_the_leaving_atom": 113}, {"atoms": "Ge2–Ge4", "group": "GeH₃", "length_ang": 2.45, "bond_order": 0.97, "charge": 0.34, "angle_from_the_leaving_atom": 92}]}, {"point": "held point 1", "what": "No lower saddle was found for this part, in which Ge2–O8 forms. In its place this is the structure relaxed with Ge2–O8 held apart, from which DFT falls to the bonded side when it's let go.", "force_left_on_that_bond_eV_per_ang": 0.08, "free_energy_at_25_C_kJ_per_mol": {"ωB97M-V": 134.1, "PBE0-D3(BJ)": 143.0, "r²SCAN-D4": 141.8, "LC-ωPBE-D3(BJ)": 145.8, "ωB97M-V in C-PCM": 174.9}, "energy_without_thermal_terms_by_ωB97M-V_kJ_per_mol": 83.4, "note": "By ωB97M-V, with the thermal terms, it lies under a neighbouring minimum, and so is no barrier from that side.", "centre": "Ge2", "centre's_charge": 0.22, "centre's_neighbours": [{"atoms": "Ge2–Ge5", "group": "GeH₄, which leaves", "length_ang": 3.244, "bond_order": 0.18, "charge": 0.64}, {"atoms": "Ge2–Ge1", "group": "GeH₃", "length_ang": 2.454, "bond_order": 0.97, "charge": 0.34, "angle_from_the_leaving_atom": 92}, {"atoms": "Ge2–Ge3", "group": "GeH₃", "length_ang": 2.453, "bond_order": 0.97, "charge": 0.34, "angle_from_the_leaving_atom": 91}, {"atoms": "Ge2–Ge4", "group": "GeH₃", "length_ang": 2.458, "bond_order": 0.96, "charge": 0.34, "angle_from_the_leaving_atom": 107}, {"atoms": "Ge2–O8", "group": "OH₂", "length_ang": 3.457, "bond_order": 0, "charge": -0.78, "hydrogen_bonds_accepted": 1, "angle_from_the_leaving_atom": 155}]}, "the products' complex"], "barrier_at_25_C_kJ_per_mol": {"ωB97M-V": 193.6, "PBE0-D3(BJ)": 187.9, "r²SCAN-D4": 183.2, "LC-ωPBE-D3(BJ)": 198.0, "ωB97M-V in C-PCM": 217.6}}, "net_reaction": {"about": "That bond's reaction with the neutral reagent, between separate molecules in the continuum with no explicit water, each at 1 mol/L but for water, which is pure. Against eight measured equilibria, ωB97M-V's net reactions are 28 kJ/mol (109%) too favourable for the four in which HF replaces a borate's OH, and 6 (47%) off on average for the rest.", "smiles": "O + [GeH3][Ge]([GeH3])([GeH3])[GeH3] >> [GeH4] + [OH][Ge]([GeH3])([GeH3])[GeH3]", "free_energy_at_25_C_kJ_per_mol": {"ωB97M-V": 22.0, "PBE0-D3(BJ)": 34.6, "r²SCAN-D4": 22.4, "LC-ωPBE-D3(BJ)": 29.0, "ωB97M-V in C-PCM": 23.1}, "energy_without_thermal_terms_by_ωB97M-V_kJ_per_mol": 44.4}, "other_saddles_or_held_points": {"about": "These are the structures' own B3LYP-D4 energies, with no thermal terms, above the reactants' complex. None is on the paths above.", "list": [{"between": ["the products' complex", "an intermediate with the bond broken and a new group on the centre"], "is_a_saddle": true, "energy_kJ_per_mol": 168.8, "changing_bonds_ang": ["Ge–H 2.08", "O–H 1.22", "O–H 1.08", "O–H 1.20"]}, {"between": ["the reactants' complex", "an intermediate with the bond broken and a new group on the centre"], "is_a_saddle": false, "energy_kJ_per_mol": 205.8, "changing_bonds_ang": ["Ge–Ge 4.80"]}]}, "starts_in_the_search": 8892, "series": ["Ge–GeH₃, with H or GeH₃ on the centre, in which what changes is the number of GeH₃ groups on the centre", "Ge–GeH₃, with OH or GeH₃ on the centre, in which what changes is the number of GeH₃ groups on the centre", "Ge–GeH₃, with F or GeH₃ on the centre, in which what changes is the number of GeH₃ groups on the centre", "Ge–GeH₃, with GeH₃ or OGeH₃ on the centre, in which what changes is the number of OGeH₃ groups on the centre", "Ge(GeH₃)₃–GeH₃ with each etchant"], "structures_ang": {"the separate cluster": ["Ge 1.900 -1.438 0.512", "Ge -0.003 -0.001 0.003", "Ge -2.070 -1.262 0.287", "Ge 0.167 0.778 -2.301", "Ge 0.001 1.920 1.503", "H 1.839 -1.941 1.971", "H 1.923 -2.671 -0.418", "H 3.230 -0.673 0.327", "H -2.196 -1.788 1.734", "H -2.112 -2.474 -0.669", "H -3.300 -0.376 -0.009", "H 0.114 -0.409 -3.287", "H -0.993 1.739 -2.645", "H 1.496 1.531 -2.528", "H 1.305 2.733 1.352", "H -1.187 2.859 1.193", "H -0.115 1.471 2.976"], "the reactants' complex": ["Ge -1.901 1.697 -0.183", "Ge -1.228 -0.094 1.331", "Ge -0.066 0.838 3.263", "Ge -3.251 -1.223 2.103", "Ge 0.213 -1.761 0.281", "O 2.025 0.661 -2.416", "O -0.342 0.015 -3.196", "O 3.282 -1.586 -2.296", "O 2.029 1.714 -0.069", "H -0.709 2.554 -0.659", "H -2.604 1.126 -1.434", "H -2.897 2.635 0.535", "H 0.192 -0.256 4.322", "H 1.299 1.434 2.854", "H -0.899 1.958 3.923", "H -2.899 -2.357 3.091", "H -4.198 -0.237 2.821", "H -4.023 -1.846 0.918", "H 1.673 -1.270 0.196", "H 0.199 -3.061 1.116", "H -0.261 -2.119 -1.145", "H 2.002 1.071 -1.477", "H 1.068 0.434 -2.702", "H 2.546 -0.218 -2.363", "H -0.655 -0.712 -2.631", "H -0.997 0.722 -3.074", "H 3.029 -2.017 -1.461", "H 4.248 -1.494 -2.249", "H 1.299 2.351 -0.002", "H 1.826 1.043 0.605"], "saddle 1": ["Ge 0.567 2.191 -2.252", "Ge -0.196 0.582 -0.554", "Ge 0.153 -1.682 -1.414", "Ge 0.331 1.468 1.668", "Ge -2.736 1.332 -1.112", "O 2.108 -1.738 1.699", "O -0.520 -2.234 2.302", "O -2.412 -0.851 1.065", "O 3.312 -0.033 -0.140", "H -0.139 3.548 -2.085", "H 0.301 1.628 -3.659", "H 2.083 2.358 -2.029", "H -0.226 -2.769 -0.401", "H -0.749 -1.795 -2.660", "H 1.623 -1.836 -1.842", "H 1.838 1.767 1.740", "H -0.078 0.518 2.801", "H -0.453 2.789 1.787", "H -4.023 0.620 -0.675", "H -2.647 2.760 -0.567", "H -2.541 1.244 -2.630", "H 0.409 -2.011 2.042", "H 2.483 -1.123 1.024", "H 2.558 -2.581 1.545", "H -0.570 -2.033 3.249", "H -1.663 -1.359 1.508", "H -1.931 0.085 0.027", "H -2.932 -1.515 0.582", "H 3.050 0.887 0.021", "H 2.999 -0.217 -1.039"], "the products' complex": ["Ge -1.889 -2.772 -2.419", "Ge -0.238 -1.548 -1.096", "Ge 0.506 -2.717 0.925", "Ge 1.509 -0.450 -2.411", "Ge 2.280 1.420 1.319", "O -0.622 2.357 -0.850", "O -1.006 2.915 1.844", "O -1.323 -0.078 -0.457", "O -1.796 0.268 2.040", "H -3.055 -3.217 -1.516", "H -2.430 -1.871 -3.546", "H -1.215 -4.013 -3.033", "H 1.966 -2.356 1.248", "H -0.396 -2.349 2.116", "H 0.403 -4.232 0.660", "H 1.953 -1.432 -3.513", "H 2.715 -0.098 -1.524", "H 0.945 0.828 -3.058", "H 1.169 0.386 1.104", "H 3.631 0.704 1.494", "H 1.971 2.248 2.582", "H -1.652 3.600 2.079", "H -0.697 2.675 0.081", "H 0.322 2.423 -1.067", "H -0.205 3.137 2.346", "H -1.001 0.867 -0.694", "H 2.352 2.363 0.105", "H -1.515 1.212 2.103", "H -1.167 -0.228 2.587", "H -1.512 -0.042 0.551"], "saddle 2": ["Ge -2.110 -2.080 -0.211", "Ge 0.015 -1.391 0.794", "Ge 0.136 0.743 1.980", "Ge 0.991 -3.198 2.144", "Ge 2.094 -1.687 -0.924", "O -2.433 1.404 -1.184", "O 1.341 2.744 -0.929", "O -1.237 3.821 -0.659", "O 0.039 0.455 -1.722", "H -2.384 -3.543 0.185", "H -2.030 -1.959 -1.741", "H -3.238 -1.180 0.327", "H -0.158 0.470 3.467", "H -0.889 1.739 1.421", "H 1.560 1.312 1.834", "H 2.222 -2.675 2.904", "H 1.383 -4.389 1.253", "H -0.107 -3.621 3.138", "H 1.716 -3.058 -1.489", "H 3.106 -1.754 0.225", "H 2.532 -0.691 -2.002", "H 1.804 2.628 -0.083", "H -2.107 2.311 -0.960", "H -2.804 1.053 -0.360", "H -0.298 3.546 -0.767", "H 1.986 3.164 -1.520", "H 0.570 1.253 -1.479", "H -1.382 4.499 -1.336", "H -0.901 0.703 -1.501", "H 0.585 -0.618 -0.807"], "intermediate 1": ["Ge -0.506 2.815 -1.630", "Ge -1.511 0.594 -1.408", "Ge -2.965 0.116 0.505", "Ge -2.070 -0.584 -3.482", "Ge 1.327 -0.871 -1.217", "O 3.186 0.506 2.353", "O 2.568 -2.167 2.149", "O -0.105 -1.520 2.100", "O 0.532 1.150 2.081", "H 0.643 2.746 -2.649", "H 0.011 3.287 -0.261", "H -1.620 3.749 -2.134", "H -2.521 0.928 1.729", "H -2.916 -1.393 0.792", "H -4.380 0.531 0.064", "H -2.209 -2.087 -3.192", "H -3.413 -0.004 -3.957", "H -0.976 -0.333 -4.532", "H 1.435 -0.583 -2.712", "H 1.168 -2.340 -0.838", "H 2.206 -0.017 -0.312", "H 2.884 -1.238 2.278", "H 2.254 0.832 2.268", "H 3.481 0.804 3.227", "H 0.824 -1.858 2.086", "H 2.827 -2.639 2.955", "H 0.207 0.217 2.021", "H -0.519 -1.863 1.294", "H 0.333 1.543 1.218", "H -0.175 -0.320 -0.796"], "held point 1": ["Ge -0.254 -2.430 -1.198", "Ge -0.851 -0.621 0.349", "Ge -0.024 -0.696 2.658", "Ge -1.485 1.564 -0.580", "Ge -3.587 -2.130 1.219", "O 1.881 0.499 -2.493", "O 2.081 2.294 0.917", "O 2.574 -0.249 0.051", "O 1.813 3.128 -1.693", "H -0.241 -1.866 -2.629", "H -1.313 -3.539 -1.070", "H 1.133 -2.965 -0.814", "H 0.936 -1.885 2.809", "H -1.232 -0.858 3.596", "H 0.699 0.628 2.948", "H -3.020 1.658 -0.552", "H -0.870 2.670 0.290", "H -0.972 1.651 -2.025", "H -4.331 -1.268 2.238", "H -2.528 -1.036 0.618", "H -4.364 -2.499 -0.044", "H 1.961 2.687 0.017", "H 2.132 0.131 -1.609", "H 0.985 0.167 -2.656", "H 1.189 2.266 1.297", "H -2.712 -3.235 1.803", "H 2.607 3.566 -2.034", "H 3.496 -0.497 0.210", "H 2.464 0.649 0.455", "H 1.834 2.216 -2.077"]}, "run_times": ["search by a learned potential (OrbMol-v2) plus a model of solvation (30 atoms): 823 s on 32 vCPUs (AMD EPYC).", "convergence of saddles, with the descents to their ends, by B3LYP-D4 in C-PCM water, in PySCF, 5 runs (30 atoms): 1,115 to 3,204 s each on 16 vCPUs (AMD EPYC).", "relaxation of the lowest candidates by B3LYP-D4 in C-PCM water, in PySCF, 3 runs (30 atoms): 870 to 1,254 s each on 16 vCPUs (AMD EPYC, Intel Xeon).", "vibrations by B3LYP-D4 in C-PCM water, in PySCF, 6 runs (30 atoms): 1,032 to 1,941 s each on 32 vCPUs (AMD EPYC, Intel Xeon).", "def2-TZVPD single points in PySCF, in four functionals in SMD water, and in ωB97M-V also in C-PCM and a vacuum, 7 runs (30 atoms): 849 to 1,372 s each on 8 vCPUs (AMD EPYC, Intel Xeon).", "search by a learned potential (OrbMol-v2) plus a model of solvation, 3 runs (13 to 17 atoms): 31 to 310 s each on 16 vCPUs (AMD EPYC).", "relaxation of the lowest candidates by B3LYP-D4 in C-PCM water, in PySCF, 2 runs (15 to 17 atoms): 80 to 110 s each on 8 vCPUs (AMD EPYC).", "vibrations by B3LYP-D4 in C-PCM water, in PySCF, 2 runs (15 to 17 atoms): 257 to 482 s each on 16 vCPUs (AMD EPYC).", "relaxation of the lowest candidates by B3LYP-D4 in C-PCM water, in PySCF, 3 runs (3 to 13 atoms): 17 to 107 s each on 4 vCPUs (AMD EPYC).", "vibrations by B3LYP-D4 in C-PCM water, in PySCF, 3 runs (3 to 13 atoms): 7 to 149 s each on 4 vCPUs (AMD EPYC, Intel Xeon).", "search by a learned potential (OrbMol-v2) plus a model of solvation, 2 runs (3 to 5 atoms): 10 to 15 s each on 4 vCPUs (AMD EPYC).", "ωB97M-V/def2-QZVPPD single point in SMD water, in PySCF, 6 runs (30 atoms): 283 to 732 s each on 32 vCPUs (AMD EPYC, Intel Xeon).", "def2-TZVPD single points in PySCF, in four functionals in SMD water, and in ωB97M-V also in C-PCM and a vacuum, 5 runs (3 to 17 atoms): 18 to 311 s each on 4 vCPUs (AMD EPYC).", "ωB97M-V/def2-QZVPPD single point in SMD water, in PySCF (17 atoms): 310 s on 8 vCPUs (Intel Xeon).", "ωB97M-V/def2-QZVPPD single point in SMD water, in PySCF (13 atoms): 79 s on 4 vCPUs (Intel Xeon)."]}